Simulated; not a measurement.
{"formula": "Ra3Zr2S7", "space_group": "I4/mmm", "property": "refractive index and optical absorption", "method": {"name": "r²SCAN+rVV10 by independent particles, moved to HSE06's gap, without excitons, local fields, phonons or spin–orbit coupling", "program": "dft", "known_error": "In our tests on 54 crystals with direct gaps over 1.2 eV, it missed the refractive index measured below the gap by 3% on average, while Abbe numbers were about a quarter too high, and absorption near the edge was often only half the measured."}, "notes": ["The onsets share the error of HSE06's gap. In our tests on 150 semiconductors to which it gave 1 to 4 eV, HSE06 missed the measured gap by 0.3 eV on average, and was up to about 1 eV too narrow in ionic ones.", "The remaining notes are on the crystal's structure and ground state.", "Nearly all the compounds of Ra from which the hull is built are copies of like elements' compounds, so a missing competing phase is likelier than usual."], "caution": "Some of these results are doubtful; see the notes after them.", "values": {"refractive_index_at_long_wavelengths": 2.61, "electronic_permittivity": 6.83, "refractive_index_at_589_nm": 3.06, "refractive_index_at_589_nm_by_polarisation": {"across c": 3.1, "along c": 2.97}, "birefringence_at_long_wavelengths": 0.028, "birefringence_at_589_nm": 0.131, "abbe_number": null, "onset_of_direct_absorption_at_1_per_μm_eV": 1.65, "onset_above_band_gap_eV": 0.28, "onset_of_direct_absorption_at_10_per_μm_eV": 2.52, "direct_absorption_at_589_nm_per_μm": 1.4, "efficiency_of_an_ideal_solar_cell_0.5_μm_thick_by_direct_absorption_percent": 20.4}, "structure": {"cell": {"a": 5.023, "c": 26.119}, "sites": [["Ra", "2a", 0, 0, 0], ["Ra", "4e", 0, 0, 0.1816], ["Zr", "4e", 0, 0, 0.4014], ["S", "2b", 0, 0, 0.5], ["S", "4e", 0, 0, 0.3043], ["S", "8g", 0, 0.5, 0.0952]], "relaxed_in": "r²SCAN+rVV10", "starting_structure": "a guess, made by putting other elements into another crystal's structure, with its cell estimated from like compounds, by learned potentials and a fit to DFT's volumes"}, "ground_state": {"method": "r²SCAN+rVV10", "program": "dft", "energy_above_hull_meV_per_atom": 0, "magnetic_order": "none"}, "notes_on_the_results": {"notes": ["Every transition is moved up by 0.47 eV, which makes the least direct gap 1.60 eV, as in HSE06. The band gap in HSE06 is 1.37 eV, and without phonons nothing is absorbed between the two.", "The transition across r²SCAN+rVV10's least direct gap, at Γ, is weak: its Kane energy 2|p|²/m is 0.80 eV, as a mean over polarisations (1.2 across c and 0.00 along c). That is summed over the 3 transitions within about 0.03 eV of the lowest. The first transition at that point whose mean Kane energy is 1 eV or more lies 0.52 eV higher.", "Some polarisation reaches 1 per μm at 1.64 eV, and at 2.31 eV all of them do, a spread of 0.67 eV. By axis, it is first reached at 1.64 eV across c and 2.31 eV along c. In between, the strongest absorption falls back to 1.4 per μm, at 2.02 eV.", "Up to 9 eV, the mean ε₂, smoothed by 0.1 eV, has peaks of 6.2 at 3.2 eV, 7.5 at 4.0 eV and 7.2 at 6.7 eV.", "Light of 589 nm lies above the direct gap, so the index there is the real part of a complex one, which we haven't tested and which can change fast with the wavelength. The mean index rises by 0.3744 from 656 to 486 nm, for an Abbe number of 5.5, which doesn't count, since the crystal absorbs at or near those wavelengths.", "Sunlight (AM1.5G) offers 34.0 mA/cm² above the band gap of 1.37 eV, of which a film 500 nm thick on a mirror, with no reflection at its front, absorbs 20.9 by direct transitions. With only the radiative loss of a perfect absorber with that gap, a film's efficiency would be 20.4%.", "Spin–orbit coupling, which is left out, narrows the least direct gap by 0.08 eV, and may move the onsets by as much.", "The remaining notes are on the crystal's structure and ground state.", "At its size, the gap in r²SCAN+rVV10 is typically 20 to 40% too narrow, by our tests, and can be under half the real one."]}, "run_times": {"this_property": ["HSE06 single point with band energies (12 atoms, 49 k-points, bands at 5 k-points): 40 s on 32 vCPUs (AMD EPYC).", "r²SCAN+rVV10 single point with independent-particle optics, 2 runs (12 atoms, 100 k-points): 61 s (1 k-point for the optics, 44 empty bands) and 11 min (85 empty bands, k·p interpolation between the k-points) on 4 vCPUs (Intel Xeon).", "Together these used 70 vCPU-minutes."]}}